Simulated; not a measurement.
{"formula": "La3Pd20Ge6", "space_group": "Fm-3m", "property": "Bader charges", "method": {"name": "r²SCAN, with Bader's analysis of the density", "program": "our DFT code", "known_error": "In our tests on over 100 crystals, our DFT code's and VASP's mean charges of an element differed by 0.01 e in the median, and by about 0.3 e at most, in perchlorates, where our DFT code's match a calculation with all the electrons."}, "notes": ["Sites are numbered by element in the order of the structure's list, and are given only where an element's atoms differ by 0.05 e or more.", "A Bader charge is not an oxidation state: in a salt it's usually smaller, and in an alloy it also counts how the atoms share the space.", "Our own script averages the atoms' charges, and gives any maximum of the density on a bond between two like atoms of a non-metal or metalloid to those atoms.", "Electrons between the atoms, as in an electride, count as an atom's unless the density has a maximum there."], "structure": {"cell": {"a": 12.541}, "sites": [["La", "4a", 0, 0, 0], ["La", "8c", 0.25, 0.25, 0.25], ["Pd", "32f", 0.3841, 0.3841, 0.3841], ["Pd", "48h", 0, 0.1747, 0.1747], ["Ge", "24e", 0.2675, 0, 0]], "relaxed_in": "r²SCAN", "starting_structure": "a calculated one from the Alexandria database"}, "values": {"mean_charges_e": {"La": 1.63, "Pd": -0.36, "Ge": 0.39}, "charges_of_unlike_sites_e": {"Pd1": -0.3, "Pd2": -0.4}, "mean_basin_volumes_Å3": {"La": 19.6, "Pd": 17.9, "Ge": 12.5}}, "ground_state": {"method": "r²SCAN", "program": "our DFT code", "energy_above_hull_meV_per_atom": 0, "magnetic_order": "none"}, "run_times": {"this_property": ["Our DFT code, r²SCAN single point with Bader charges (29 atoms, 6×6×6 k-mesh): 36 s on 16 vCPUs (Intel Xeon)."]}}